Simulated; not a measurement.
{"formula": "Zn5SeS4", "space_group": "P3m1", "property": "lattice thermal conductivity", "of": {"temperature_K": 300}, "method": {"name": "the phonons' Boltzmann equation with three-phonon, four-phonon and isotope scattering, and wave-like tunnelling between branches, on forces from r²SCAN", "program": "The DFT code, phono3py 4.13 and FourPhonon 1.3, with our own scripts for the force constants", "known_error": "In our test of r²SCAN near 300 K on 44 crystals that are bonded in three dimensions, it lay typically 13% above single crystals' measured values and 50% above polycrystals', and one in ten was off by a factor of 2."}, "notes": ["Se and S are ordered here on sites with like surroundings, over which a real sample may mix them at random. The conductivity is the ordered model's. Scattering by disorder is left out, so the disordered alloy's may be several times lower, above all where it mixes unlike masses.", "The conductivity is a mean over directions, for the perfect lattice as it is at 0 K, whether or not that survives to this temperature.", "The force constants were fitted to the forces in 70 randomly displaced supercells, with Born charges found by perturbation theory with r²SCAN.", "The strongest bonds set the cubic forces' share, which says little of a loosely held atom.", "The carriers' medians are weighted by the heat that each mode carries, and that of the free path needn't be the product of the other two. These medians follow whichever modes still carry the heat, so more scattering can raise them.", "Branches are counted from the lowest at each wavevector.", "The phonons' mesh has 363 wavevectors, and a listed mode's share of the heat is that of all its equivalent wavevectors together. The modes nearest Γ also stand for the longer waves that the mesh misses, so their shares, and those of the lowest frequencies, depend on the mesh.", "Tunnelling between branches is in the conductivity, and is left out of the shares of the heat and of the medians.", "This cell is nearly made up of copies of a smaller one, whose branches it folds together, so tunnelling's share isn't settled. In our test, on structures that a learned potential relaxed and with its forces, practically pure MgO, Si and AlN in cells of 16 to 64 atoms got 11 to 25% less conductivity than in their own cells, and up to 22% of it counted as tunnelling, against under 1%.", "An element's sites are numbered in the order in which the structure lists them.", "Wavevectors q are in the reciprocal axes of the conventional cell.", "The remaining notes are on the crystal's structure and ground state.", "The gap in r²SCAN is typically 20 to 30% too narrow, by our tests."], "caution": "Some of these results are doubtful; see the notes after them.", "values": {"conductivity_W_per_m_K": 19, "conductivity_by_axis_W_per_m_K": {"a": 21, "b": 21, "c": 15}, "isotopically_pure_conductivity_W_per_m_K": 20, "conductivity_in_100_nm_grains_W_per_m_K": 6.4, "conductivity_by_axis_within_one_100_nm_grain_W_per_m_K": {"a": 7.7, "b": 7.7, "c": 3.8}, "frequency_below_which_heat_is_carried_in_100_nm_grains_cm-1": {"50%": 69, "90%": 134}, "percent_of_heat_by_the_lowest_three_branches_in_100_nm_grains": 22, "lattice_thermal_diffusivity_mm2_per_s": 10, "isochoric_heat_capacity_MJ_per_m3_K": 1.87, "heat_carriers": {"median_free_path_nm": 330, "median_speed_km_per_s": 2.4, "median_lifetime_ps": 100, "percent_of_heat_capacity_that_carries_half_the_heat": 0.53}, "frequency_below_which_heat_is_carried_cm-1": {"50%": 48, "90%": 95}, "percent_of_heat_by_frequency_cm-1": {"0 to 40": 37, "40 to 60": 35, "60 to 80": 13, "80 to 100": 6, "100 to 120": 3, "120 to 140": 3, "over 140": 3}, "percent_of_heat_by_branch": {"1": 14, "2": 17, "3": 8, "4": 8, "5": 7, "6": 3, "7 to 60": 43}, "modes_that_carry_the_most_heat": [{"branch": 7, "at": "q = (1/11, 0, 0)", "equivalent_wavevectors": 6, "frequency_cm-1": 48, "speed_km_per_s": 4.7, "lifetime_ps": 160, "percent_of_heat": 7.5}, {"branch": 2, "at": "q = (1/11, 0, 1/3)", "equivalent_wavevectors": 6, "frequency_cm-1": 26, "speed_km_per_s": 2.7, "lifetime_ps": 310, "percent_of_heat": 4.0}, {"branch": 2, "at": "q = (0, 1/11, 1/3)", "equivalent_wavevectors": 6, "frequency_cm-1": 26, "speed_km_per_s": 2.6, "lifetime_ps": 290, "percent_of_heat": 3.7}, {"branch": 2, "at": "q = (1/11, 0, 0)", "equivalent_wavevectors": 6, "frequency_cm-1": 24, "speed_km_per_s": 2.4, "lifetime_ps": 270, "percent_of_heat": 3.3}, {"branch": 1, "at": "q = (1/11, 0, 0)", "equivalent_wavevectors": 6, "frequency_cm-1": 23, "speed_km_per_s": 2.5, "lifetime_ps": 230, "percent_of_heat": 3.1}, {"branch": 1, "at": "q = (0, 1/11, 1/3)", "equivalent_wavevectors": 6, "frequency_cm-1": 25, "speed_km_per_s": 2.3, "lifetime_ps": 290, "percent_of_heat": 2.9}, {"branch": 5, "at": "q = (0, 0, 1/3)", "equivalent_wavevectors": 2, "frequency_cm-1": 20, "speed_km_per_s": 5.7, "lifetime_ps": 430, "percent_of_heat": 2.8}, {"branch": 8, "at": "q = (0, 1/11, 1/3)", "equivalent_wavevectors": 6, "frequency_cm-1": 51, "speed_km_per_s": 4.1, "lifetime_ps": 92, "percent_of_heat": 2.8}], "heat_capacity_weighted_anharmonic_linewidth_percent_of_frequency": 1.8, "cubic_forces_at_classical_thermal_displacements_percent_of_harmonic": 21, "four_phonon_percent_of_heat_carrying_phonons_scattering": 13, "tunnelling_percent_of_conductivity": null}, "structure": {"cell": {"a": 3.845, "c": 31.56}, "sites": [["Zn", "1a", 0, 0, 0], ["Zn", "1a", 0, 0, 0.1965], ["Zn", "1a", 0, 0, 0.3933], ["Zn", "1a", 0, 0, 0.59], ["Zn", "1a", 0, 0, 0.7951], ["Zn", "1b", "1/3", "2/3", 0.0982], ["Zn", "1b", "1/3", "2/3", 0.2949], ["Zn", "1b", "1/3", "2/3", 0.4916], ["Zn", "1b", "1/3", "2/3", 0.688], ["Zn", "1b", "1/3", "2/3", 0.8929], ["Se", "1a", 0, 0, 0.7173], ["Se", "1a", 0, 0, 0.9222], ["S", "1a", 0, 0, 0.1224], ["S", "1a", 0, 0, 0.3191], ["S", "1a", 0, 0, 0.5158], ["S", "1b", "1/3", "2/3", 0.024], ["S", "1b", "1/3", "2/3", 0.2208], ["S", "1b", "1/3", "2/3", 0.4175], ["S", "1b", "1/3", "2/3", 0.6142], ["S", "1b", "1/3", "2/3", 0.8191]], "relaxed_in": "r²SCAN", "starting_structure": "a calculated one from the Alexandria database"}, "ground_state": {"method": "r²SCAN", "program": "dft", "energy_above_hull_meV_per_atom": 11, "magnetic_order": "none"}, "notes_on_the_results": {"notes": ["The conductivity would be 16% higher without four-phonon scattering, and 1% lower in the relaxation-time approximation.", "Our own correction for the longest sound waves, which phono3py's mesh samples poorly, gives 12% of the conductivity.", "The grains' walls are taken to scatter every phonon. The conductivity in grains includes 0.23 W/(m K) of tunnelling, which was calculated again with the walls' scattering added to the modes' widths. The values by axis within one grain include tunnelling.", "By the fitted force constants, the lowest optical mode at Γ is 26 cm⁻¹, moving the atoms mostly perpendicular to c, with 61% of its kinetic energy on Zn (13% on Zn7 and 10% on Zn5), 22% on S and 17% on Se; and the lowest mode of the waves that double the cell, at A, is 13 cm⁻¹, moving the atoms mostly perpendicular to c, with 57% of its kinetic energy on Zn (12% on Zn5 and 11% on Zn9), 26% on Se (14% on Se1 and 12% on Se2) and 17% on S. Under 40 cm⁻¹ the fit can be off by tens of cm⁻¹, and can hide a weak instability. A mode can be low because its atoms are heavy, so these shares needn't show which atom is held most loosely.", "In its harmonic spectrum, by frozen waves, a mode at Γ or on the zone's boundary is too soft, beside the calculation's noise, to be sure of its frequency or that it's real.", "The remaining notes are on the crystal's structure and ground state.", "Another structure of this formula, one from the Materials Project in space group I-4m2, lies 5 meV per atom below the crystal."]}, "run_times": {"this_property": ["Drawing of randomly displaced supercells: 3 s on 4 vCPUs (AMD EPYC).", "r²SCAN single point, 74 runs: from 14 s (60 atoms, 9 k-points) to 49 s (100 atoms, 12 k-points) on 16 vCPUs (AMD EPYC), summing to 33 min.", "r²SCAN DFPT permittivity and Born charges with their ground state (20 atoms, 49 k-points, further k-points of its own for the field's response): 54 s on 16 vCPUs (AMD EPYC).", "phono3py and FourPhonon, phonon Boltzmann transport with three-phonon scattering and randomly sampled four-phonon processes, after a fit of force constants to given forces (20 atoms, 363 three-phonon q-points): 7.7 min on 16 vCPUs (AMD EPYC).", "Together these used 11 vCPU-hours."]}}